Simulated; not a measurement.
{"formula": "CaTiSn(PO4)3", "space_group": "R3c", "property": "effective masses", "method": {"name": "r²SCAN+U without spin–orbit coupling or phonons, as the bare bands' conductivity masses, averaged over each edge's carriers at 300 K", "program": "The DFT code and BoltzTraP2 26.3.1"}, "notes": ["A carrier's mass is the harmonic mean over directions.", "The distance to the next band is the least at one k-point, among the states within 0.1 eV of the edge.", "A density-of-states mass is that of one band with both spins which would hold as many carriers.", "The moments are held in their order, which a real crystal may have lost at 300 K. Another order, even of nearly the same energy, can halve or double a heavy mass.", "These masses can depend strongly on the U, and with the same U two codes differed by a quarter in one of our tests. Real carriers in such a crystal may hop as small polarons, which are left out.", "The remaining notes are on the crystal's structure and ground state.", "r²SCAN+U can choose the wrong magnetic order, or give one to a crystal that really has none.", "A U can give moments to a compound with one d electron that really has none, as it does the metal SrVO₃, and VO₂, whose ions really pair."], "caution": "Some of these results are doubtful; see the notes after them.", "values": {"electron_mass_mₑ": 0.58, "electron_masses_by_direction_mₑ": {"in the ab plane": 0.59, "along c": 0.58}, "electron_density_of_states_mass_mₑ": 0.54, "effective_density_of_conduction_states_at_300_K_per_cm3": 9.9e+18, "conduction_bottom_at": "Γ", "distance_to_the_next_conduction_band_of_its_spin_eV": 0.23, "distance_to_the_conduction_bottom_of_the_other_spin_eV": 0.01, "hole_mass_mₑ": 26, "hole_masses_by_direction_mₑ": {"in the ab plane": 28, "along c": 22}, "hole_density_of_states_mass_mₑ": 9.1, "effective_density_of_valence_states_at_300_K_per_cm3": 6.9e+20, "valence_top_at": "Γ", "distance_to_the_next_valence_band_of_its_spin_eV": 0.0, "distance_to_the_valence_top_of_the_other_spin_eV": 2.56}, "structure": {"cell": {"a": 8.71, "c": 21.933}, "sites": [["Ca", "6a", 0, 0, 0.0002], ["Ti", "6a", 0, 0, 0.1425], ["Sn", "6a", 0, 0, 0.3494], ["P", "18b", -0.003, 0.2917, 0.2455], ["O", "18b", 0.0022, 0.1981, 0.1883], ["O", "18b", 0.0201, 0.1835, 0.9136], ["O", "18b", 0.1442, 0.4569, 0.9713], ["O", "18b", 0.1624, 0.4764, 0.2467]], "relaxed_in": "r²SCAN+U (U = 1.4 eV on Ti)", "starting_structure": "a calculated one from the Materials Project"}, "ground_state": {"method": "r²SCAN+U", "program": "dft", "energy_above_hull_meV_per_atom": 17, "magnetic_order": "ferromagnetic", "kind_of_order_is_decided_in_this_method": false}, "notes_on_the_results": {"notes": ["A check of the slopes at some points suggests that the interpolation makes the holes about 9% too heavy.", "The remaining notes are on the crystal's structure and ground state.", "The magnetic order is undecided, since the lowest states are too close to rank with confidence.", "The gap depends on the order: in r²SCAN+U and on the same k-points, another state, with opposed spins and no net moment, has a gap that is 0.06 eV wider."], "on_the_method": {"known_error": "We have no test on magnets or on bands as narrow as its holes', whose masses depend strongly on the functional and the U, and whose real carriers often hop as small polarons."}}, "run_times": {"this_property": ["r²SCAN+U single point with band energies, 5 runs (36 atoms, 108 k-points, spin-polarised): from 48 s (bands at 19 k-points) to 9.1 min (bands at 320 k-points) on 16 vCPUs (AMD EPYC), summing to 16 min.", "BoltzTraP2, band interpolation and Boltzmann transport (36 atoms, 8 bands, 148 irreducible k-points): 5 s on 4 vCPUs (AMD EPYC).", "Together these used 4.4 vCPU-hours."]}}